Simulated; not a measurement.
{"formula": "Cs2LiGdCl6", "space_group": "Fm-3m", "property": "Bader charges", "method": {"name": "r²SCAN+rVV10, with Bader's analysis of the density", "program": "our DFT code", "known_error": "In our tests on over 100 crystals, our DFT code's and VASP's mean charges of an element differed by 0.01 e in the median, and by about 0.3 e at most, in perchlorates, where our DFT code's match a calculation with all the electrons."}, "notes": ["A Bader charge is not an oxidation state: in a salt it's usually smaller, and in an alloy it also counts how the atoms share the space.", "Our own script averages the atoms' charges, and gives any maximum of the density on a bond between two like atoms of a non-metal or metalloid to those atoms.", "The remaining notes are on the crystal's structure and ground state.", "The gap of a halide in r²SCAN+rVV10 is typically 25 to 35% too narrow, by our tests.", "r²SCAN+rVV10 can choose the wrong magnetic order, or give one to a crystal that really has none."], "caution": "The crystal's structure or ground state is in some doubt; see the notes after the results.", "structure": {"cell": {"a": 10.432}, "sites": [["Cs", "8c", 0.25, 0.25, 0.25], ["Li", "4a", 0, 0, 0], ["Gd", "4b", 0.5, 0.5, 0.5], ["Cl", "24e", 0.2458, 0, 0]], "relaxed_in": "r²SCAN+rVV10", "starting_structure": "a calculated one from the Materials Project"}, "values": {"mean_charges_e": {"Cs": 0.87, "Li": 0.92, "Gd": 2.08, "Cl": -0.79}, "mean_basin_volumes_Å3": {"Cs": 36.6, "Li": 3.7, "Gd": 15.8, "Cl": 31.9}}, "ground_state": {"method": "r²SCAN+rVV10", "program": "our DFT code", "energy_above_hull_meV_per_atom": 0, "magnetic_order": "ferromagnetic", "kind_of_order_is_decided_in_this_method": false}, "notes_on_the_results": {"notes": ["The remaining notes are on the crystal's structure and ground state.", "The magnetic order is undecided, since the lowest states are too close to rank with confidence. The spins lie 7.4 Å or more apart and hardly couple, so they would be paramagnetic at all but the lowest temperatures."]}, "run_times": {"this_property": ["Our DFT code, r²SCAN+rVV10 single point with Bader charges (10 atoms, 128 k-points, spin-polarised): 1.9 min on 4 vCPUs (Intel Xeon)."]}}